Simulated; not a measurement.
{"formula": "La5Pd2Sn", "space_group": "I4/mcm", "property": "relaxed structure and formation energy", "method": {"name": "r²SCAN", "program": "dft", "known_error": "On alloys and other crystals with few anions or none in our tests, it missed measured formation enthalpies by 0.05 eV per atom and volumes by 1.5% on average. Its competing phases and elements may have used any of our builds. Put on one zero, their energies agreed within 0.13 meV per atom in nine of ten, but about one magnetic run in fifty ended in another state."}, "notes": ["A learned potential took the relaxation's first steps, and DFT finished it. No distortion of lower symmetry was looked for, except any that an order of spins or orbitals brings, so the crystal may be unstable against one.", "The values with spin–orbit coupling rest on a further run, with no atom moved and the spins started along c. All the others leave it out.", "The hull is built from a list of measured and predicted phases of these elements, in the same method. Most of those were relaxed by a learned potential and then loosely by DFT, which in a few left the potential's cell as it was.", "In our tests the cohesive energies of 22 transition metals missed by 0.4 eV per atom on average, and a compound carries its elements' errors in proportion.", "The states at the Fermi level are averaged over about 0.1 eV.", "A label such as La1 counts that element's sites, in the structure's order.", "The formation energy is relative to double hcp La, fcc Pd (ferromagnetic in r²SCAN, unlike the real metal; the moments lower that metal by about 10 meV per Pd atom) and grey Sn.", "Our list of phases has no other structure of this formula, so none was compared.", "r²SCAN puts grey tin, the reference for Sn, about 0.1 eV per atom too far below white tin, the metal (against the real difference in Mehl et al., arXiv:2010.07168). So a metal's formation energy can be about 0.1 eV too high for each Sn atom, as our fit to measured intermetallics also finds, with a wide scatter. That changes its energy above the hull only where elemental Sn is a competing phase."], "caution": "Some of these results are doubtful; see the notes after them.", "values": {"formation_energy_eV_per_atom": -0.695, "energy_above_hull_meV_per_atom": 16, "cohesive_energy_eV_per_atom": 4.58, "band_gap_eV": 0.0, "states_at_fermi_level_per_eV_per_atom": 0.91, "unenhanced_sommerfeld_coefficient_mJ_per_K2_per_mol_of_atoms": 2.16, "density_g_per_cm3": 7.11, "volume_Å3_per_atom": 29.95, "magnetic_order": "ferromagnetic", "kind_of_order_is_decided_in_this_method": false, "net_moment_μB_per_formula_unit": 0.76, "formation_energy_with_spin_orbit_eV_per_atom": -0.696, "band_gap_with_spin_orbit_eV": 0.0, "states_at_fermi_level_with_spin_orbit_per_eV_per_atom": 0.92, "dimensions_of_bonding": 3, "is_polar": false, "nearest_neighbours_Å": {"La–Pd": 3.13, "La–Sn": 3.47}, "neighbours": {"La1": "4 Pd at 3.22 Å, 2 Sn at 3.50 Å and 8 La at 3.69 Å", "La2": "3 Pd (2 at 3.13 and 1 at 3.14 Å), 2 Sn at 3.47 Å and 7 La at 3.69 to 4.01 Å", "Pd": "8 La (4 at 3.13, 2 at 3.14 and 2 at 3.22 Å) and 1 Pd at 3.14 Å", "Sn": "10 La (8 at 3.47 and 2 at 3.50 Å)"}, "lowest_mixture_of_other_formulas": [{"formula": "La5PdSn2", "space_group": "Pbam", "share_of_atoms": 0.5, "formation_energy_eV_per_atom": -0.772, "structure_is_from": "Alexandria"}, {"formula": "La7Pd3", "space_group": "P6_3mc", "share_of_atoms": 0.312, "formation_energy_eV_per_atom": -0.534, "structure_is_from": "the Materials Project"}, {"formula": "LaPd", "space_group": "Cmcm", "share_of_atoms": 0.188, "formation_energy_eV_per_atom": -0.844, "structure_is_from": "the Materials Project"}], "energy_above_that_mixture_meV_per_atom": 16}, "structure": {"cell": {"a": 8.273, "c": 14.006}, "sites": [["La", "4c", 0, 0, 0], ["La", "16l", 0.1577, 0.6577, 0.1412], ["Pd", "8h", 0.3658, 0.8658, 0], ["Sn", "4a", 0, 0, 0.25]], "relaxed_in": "r²SCAN", "before_relaxation": {"source": "a calculated one from the Alexandria database", "space_group": "I4/mcm", "cell": {"a": 8.272, "c": 13.937}, "sites": [["La", "4c", 0, 0, 0], ["La", "16l", 0.1594, 0.6594, 0.1419], ["Pd", "8h", 0.3682, 0.8682, 0], ["Sn", "4a", 0, 0, 0.25]]}}, "notes_on_the_results": {"notes": ["The relaxed crystal is itself among the listed phases, one from Alexandria.", "The magnetic order is undecided, since the lowest states are too close to rank with confidence. DFT often gives a metal weak moments that the real one lacks, so this one's may not be real."]}, "run_times": {"relaxation_and_ground_state": ["The learned potential PET-MAD, first guess at the structure, which DFT may not use (16 atoms): 12 s on 4 vCPUs (AMD EPYC).", "r²SCAN single point, 7 runs (16 atoms): from 26 s (75 k-points, light settings) to 84 s (75 k-points, spin-polarised, light settings) on 4 vCPUs (Intel Xeon), summing to 7.4 min.", "r²SCAN single point, 4 runs (16 atoms, spin-polarised): from 14 s to 73 s (both of those: 75 k-points, light settings) on 16 vCPUs (AMD EPYC), summing to 2.4 min.", "r²SCAN relaxation, 2 runs (16 atoms): 19 s (200 k-points, 6 steps) and 41 s (5×5×5 k-mesh, spin-polarised, 5 steps) on 16 vCPUs (AMD EPYC).", "r²SCAN single point with band energies (16 atoms, 200 k-points, bands at 61 k-points, spin-polarised): 54 s on 16 vCPUs (AMD EPYC).", "r²SCAN single point with density of states (16 atoms, 75 k-points, 600-point k-mesh for the density of states, spin-polarised): 26 s on 16 vCPUs (AMD EPYC).", "r²SCAN+SOC single point with density of states (16 atoms, 75 k-points, 600-point k-mesh for the density of states): 2.1 min on 16 vCPUs (AMD EPYC).", "Together these used 2.3 vCPU-hours."]}}